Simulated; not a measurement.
{"formula": "ScMgZrIn", "space_group": "Pmmm", "property": "orbital make-up of the electronic states", "method": {"name": "r²SCAN, with Löwdin's projections of the states", "program": "our DFT code", "known_error": "In our tests on 61 crystals, our DFT code and VASP agreed within 0.05 eV on a centre and 1 point on a share nine times in ten, but another choice of orbitals often changes a share by 10 to 60% of itself, and typically moves a centre by 0.1 eV, or by 0.3 for an early metal's d and 0.7 for a metal's p."}, "notes": ["Our DFT code projects the states on free atoms' orbitals, made orthogonal by Löwdin's method, and our own script averages over energy, so counts and shares are approximate.", "A shell's centre is the mean energy of the middle 80% of its filled states, over all its element's atoms, and its marks are the means around their 10% and 90% points. Its count includes its share of the bonds, so a formally empty shell has one too.", "Energies are from the Fermi level, and states are counted down to −17 eV. A shell may have gaps between its marks, so its centre is a mean and needn't be a level. Weight in a distant band can pull a mark far out, and the centre too.", "Densities of states are of both spins, and are converged to about 5%, except beside narrow peaks and in dips. Those at the Fermi level are averaged over about 0.1 eV, so beside a steep edge they take in its tail.", "The rest of the states lies in shells that aren't named, such as most elements' outer s, or in no orbital, as between the atoms. Most metals' empty p shells aren't projected on, so their neighbours' counts and shares take in part of that weight.", "The d shell of Sc is wide enough to take in part of the neighbours' states, so its weight in the filled states and at the Fermi level can be too high.", "These states are calculated without spin–orbit coupling, which would split In 5p.", "The remaining notes are on the crystal's structure and ground state.", "r²SCAN can give a metal moments that are too large, or that the real one lacks, and can choose the wrong order."], "caution": "The crystal's structure or ground state is in some doubt; see the notes after the results.", "structure": {"cell": {"a": 4.417, "b": 4.452, "c": 4.519}, "sites": [["Sc", "1a", 0, 0, 0], ["Mg", "1f", 0.5, 0.5, 0], ["Zr", "1g", 0, 0.5, 0.5], ["In", "1d", 0.5, 0, 0.5]], "relaxed_in": "r²SCAN", "starting_structure": "a calculated one from the Alexandria database"}, "values": {"filled_shells": {"Sc 3d": {"electrons_per_atom": 1.9, "centre_eV": -1.37, "lower_mark_eV": -3.7, "upper_mark_eV": -0.3}, "Zr 4d": {"electrons_per_atom": 3.3, "centre_eV": -1.45, "lower_mark_eV": -3.7, "upper_mark_eV": -0.4}, "In 5s": {"electrons_per_atom": 1.3, "centre_eV": -6.02, "lower_mark_eV": -7.2, "upper_mark_eV": -3.3}, "In 5p": {"electrons_per_atom": 2.9, "centre_eV": -2.23, "lower_mark_eV": -4.3, "upper_mark_eV": -0.8}}, "states_at_the_fermi_level_per_eV_per_atom": 0.47, "mean_states_per_eV_per_atom_in_ranges_from_the_fermi_level": {"−1.5 to 0 eV": 0.8, "−0.3 to 0 eV": 0.49, "0 to 0.3 eV": 0.54, "0 to 1.5 eV": 0.75}, "shares_at_the_fermi_level_percent": {"Zr 4d": 41, "Sc 3d": 36, "In 5p": 13, "the rest": 11}, "states_at_the_fermi_level_per_eV_per_atom_of_its_element": {"Sc 3d": 0.67, "Zr 4d": 0.76, "In 5s": 0.004, "In 5p": 0.23}}, "ground_state": {"method": "r²SCAN", "program": "our DFT code", "energy_above_hull_meV_per_atom": 19, "magnetic_order": "antiferromagnetic", "kind_of_order_is_decided_in_this_method": false}, "notes_on_the_results": {"notes": ["Within 1.5 eV of the Fermi level the density of states, per eV and atom and averaged over about 0.1 eV, is highest (1.13) at −1.10 eV. It stays above half of that from −1.93 to −0.48 eV, which reaches beyond those 1.5 eV. Within 1.5 eV of the Fermi level it is lowest (0.46) at −0.05 eV.", "The remaining notes are on the crystal's structure and ground state.", "The magnetic order is undecided, since the lowest states are too close to rank with confidence."]}, "run_times": {"this_property": ["Our DFT code, r²SCAN single point with density of states (8 atoms, 256 k-points, 1,800-point k-mesh for the density of states, spin-polarised): 33 s on 16 vCPUs (AMD EPYC)."]}}